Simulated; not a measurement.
{"formula": "BaC2O4", "space_group": "P-1", "property": "spin–orbit splittings at the band edges", "method": {"name": "r²SCAN with spin–orbit coupling", "program": "dft", "known_error": "In our tests on 11 semiconductors with no atom heavier than tellurium, r²SCAN's split-off energies were typically 5% under the measured ones (in Carrier and Wei, arXiv:cond-mat/0403409), while its gaps are usually too narrow, and its spin splittings have had only one test against measurement (Sakano et al., arXiv:1205.3005)."}, "notes": ["The bands, and so the gap, were made self-consistent with spin–orbit coupling, with no atom moved.", "The crystal has an inversion, which with time reversal keeps every level twofold, so no band's spins are split.", "Coordinates of k are in the reciprocal axes of the conventional cell.", "The remaining notes are on the crystal's structure and ground state.", "The gap in r²SCAN is typically 20 to 30% too narrow, by our tests."], "values": {"r²SCAN_gap_without_the_coupling_eV": 3.58, "r²SCAN_gap_with_the_coupling_eV": 3.57, "valence_top_at": "near k = (0.46, 0.21, −0.38)", "conduction_bottom_at": "zone-boundary point k = (0, 0.5, 0)", "valence_spin_splitting_meV": 0, "valence_spin_splitting_coefficient_α_eV_Å": 0, "conduction_spin_splitting_meV": 0, "conduction_spin_splitting_coefficient_α_eV_Å": 0}, "structure": {"cell": {"a": 4.551, "b": 5.12, "c": 8.813, "alpha": 79.38, "beta": 87.11, "gamma": 84.91}, "sites": [["Ba", "2i", 0.1458, 0.5073, 0.2532], ["C", "2i", 0.3659, 0.9994, 0.5601], ["C", "2i", 0.3703, 0.1009, 0.0174], ["O", "2i", 0.2025, 0.2124, 0.552], ["O", "2i", 0.2084, 0.0333, 0.1349], ["O", "2i", 0.3376, 0.7867, 0.6538], ["O", "2i", 0.3426, 0.3215, 0.9267]], "relaxed_in": "r²SCAN", "starting_structure": "a calculated one from the Materials Project"}, "ground_state": {"method": "r²SCAN", "program": "dft", "energy_above_hull_meV_per_atom": 77, "magnetic_order": "none"}, "notes_on_the_results": {"notes": ["Without the coupling, neither edge is a threefold level that lies clear of the other bands, so no split-off energy is given.", "The remaining notes are on the crystal's structure and ground state.", "The crystal's relaxation began in space group P-1 with 28 atoms in the primitive cell, and ended within 0.03 Å of a smaller cell in that group."]}, "run_times": {"this_property": ["r²SCAN+SOC single point with band energies (14 atoms, 60 k-points, with a search for the band edges over many further k-points): 25 s on 16 vCPUs (Intel Xeon)."]}}